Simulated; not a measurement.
{"formula": "SrRh2(SeO3)4", "space_group": "P2/m", "property": "electric field gradients and quadrupole couplings", "method": {"name": "r²SCAN", "program": "dft", "known_error": "In our tests on 74 crystals, 83 quadrupole couplings of various elements lay typically 10% from the measured ones, and within 25% four times in five, though small ones can be far off."}, "notes": ["The gradients are for atoms at rest. Vzz is the tensor's principal value of largest size. A coupling is the size of eQVzz/h, for the isotope's tabulated quadrupole moment Q (Stone, IAEA, INDC(NDS)-0833, 2021). A site's number counts its element's sites in the structure's order.", "The remaining notes are on the crystal's structure and ground state.", "In our tests on compounds of Rh, Ir, Pd, Pt or Au with oxygen or a halogen, the gap in r²SCAN was typically 30 to 50% narrower than HSE06's, which may itself be too wide."], "caution": "Some of these results are doubtful; see the notes after them.", "structure": {"cell": {"a": 7.026, "b": 5.383, "c": 7.021, "beta": 91.63}, "sites": [["Sr", "1a", 0, 0, 0], ["Rh", "1c", 0, 0, 0.5], ["Rh", "1e", 0.5, 0.5, 0], ["Se", "2m", 0.4176, 0, 0.7746], ["Se", "2n", 0.213, 0.5, 0.3995], ["O", "2m", 0.2829, 0, 0.5702], ["O", "2n", 0.4144, 0.5, 0.2734], ["O", "4o", 0.0785, 0.2587, 0.3026], ["O", "4o", 0.314, 0.2335, 0.9071]], "relaxed_in": "r²SCAN", "starting_structure": "a guess, made by putting other elements into another crystal's structure, and relaxing or resizing it with learned potentials"}, "values": {"sites": {"Sr": {"Vzz_1e21_V_per_m2": -2.62, "asymmetry": 0.7, "isotope": "87Sr", "quadrupole_coupling_size_MHz": 19.3, "highest_NQR_line_MHz": 3.09}, "Rh1": {"Vzz_1e21_V_per_m2": 1.18, "asymmetry": 0.6}, "Rh2": {"Vzz_1e21_V_per_m2": 3.35, "asymmetry": 0.26}, "Se1": {"Vzz_1e21_V_per_m2": -35.2, "asymmetry": 0.05}, "Se2": {"Vzz_1e21_V_per_m2": -35.6, "asymmetry": 0.05}, "O1": {"Vzz_1e21_V_per_m2": 14.7, "asymmetry": 0.38, "Vzz_axis": "towards a neighbouring Se", "isotope": "17O", "quadrupole_coupling_size_MHz": 9.1, "highest_NQR_line_MHz": 2.66}, "O2": {"Vzz_1e21_V_per_m2": 15.0, "asymmetry": 0.31, "Vzz_axis": "towards a neighbouring Se", "isotope": "17O", "quadrupole_coupling_size_MHz": 9.29, "highest_NQR_line_MHz": 2.73}, "O3": {"Vzz_1e21_V_per_m2": 13.5, "asymmetry": 0.83, "Vzz_axis": "at 15° to its shortest bond (to Se)", "isotope": "17O", "quadrupole_coupling_size_MHz": 8.34, "highest_NQR_line_MHz": 2.27}, "O4": {"Vzz_1e21_V_per_m2": 13.7, "asymmetry": 0.83, "Vzz_axis": "towards a neighbouring Se", "isotope": "17O", "quadrupole_coupling_size_MHz": 8.47, "highest_NQR_line_MHz": 2.3}}}, "ground_state": {"method": "r²SCAN", "program": "dft", "energy_above_hull_meV_per_atom": 0, "magnetic_order": "none"}, "notes_on_the_results": {"notes": ["By Löwdin's projections, O1's p orbital along the axis of Vzz holds 1.38 electrons, and the two across it 1.78 each on average; O2's p orbital along the axis of Vzz holds 1.38 electrons, and the two across it 1.78 each on average; O4's p orbital along the axis of Vzz holds 1.39 electrons, and the two across it 1.76 each on average. These counts move charge from anions to cations, so they compare only between sites with like neighbours, and to about 0.03 electron. In our tests such counts followed large changes of a gradient, but not always those of about 10%.", "Where the asymmetry is near 1, Vzz's sign and axis say little."]}, "run_times": {"this_property": ["r²SCAN single point with electric field gradients (19 atoms, 144 k-points): 8 s on 16 vCPUs (AMD EPYC).", "r²SCAN single point (19 atoms, 144 k-points): 13 s on 16 vCPUs (AMD EPYC).", "Together these used 5.6 vCPU-minutes."]}}